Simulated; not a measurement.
{"material": "amorphous SiO₂/largely crystalline HfO₂ with an oxide layer of 75% Gd and 25% Sr", "family": "dipole layers between amorphous silica and largely crystalline hafnia", "design": {"dopant": "Sr", "codopant": "Gd", "share": 75}, "added_cations_1e14_per_cm2": {"Gd": 5.44, "Sr": 1.81}, "method": "Learned potentials made this structure. NEP89 quenched the two films, and PET-MAD relaxed them, and then, with every mass set to 25 u, melted the middle of the stack at 5000 K, held it at 3200 K for 4.5 ps, cooled it to 1400 K in 9 ps and then to 100 K, and relaxed it. r²SCAN in VASP at 420 eV (PAW, Γ point, dipole correction) then relaxed it for up to 12 steps, towards 0.12 eV/Å. Atoms tagged 0 stayed where the potentials put them, and those tagged 2 moved as one body. A threshold shift is the vacuum step of a blank, which is the same stack with a layer of HfO₂, less this stack's. The learned potential is poor for open 4f shells, so it melted Y in place of Gd, and only the DFT relaxation tells the two apart. There Gd is trivalent, with its 4f electrons held in the core, so their levels are left out of the gap. Our DFT code has no PAW file of Eu, Gd or Yb with 4f in the core, so VASP calculated these cells. The undoped ones are our DFT code's.", "check_against_measurements": "This method missed its check: for six elements, differences between mean shifts were 0.32 V off, where 0.25 was allowed and predicting no change gives 0.44. That supports a large change's direction, and not its size. The other quantities are unchecked. Measured with Gd alone, in other stacks: about −0.35 V from a cap of unknown dose, though +0.11 V without the gate's silicon overlayer (Caraveo-Frescas et al., Applied Physics Letters, 2012). Measured with Sr alone, in other stacks: the most negative of five caps of unknown dose (Kirsch et al., Applied Physics Letters, 2008), whose shifts were 0.25 to 0.6 V in size (Sivasubramani et al., VLSI Symposium 2007).", "limits": "There is no silicon channel, gate metal or fixed charge, and the layer was put at the interface by hand. The potentials have no explicit long-range electrostatics. PET-MAD's energies favour large dipoles more than r²SCAN's do, so it probably exaggerates differences between layers. The slab's free faces can set its gap. The melt's height is fixed by an assumed volume for each oxide, which the added thickness mostly repeats.", "note": "This is one small glass. Its step scatters from glass to glass by 0.6 to 1.2 V, depending on the layer, so only the mean of many is a prediction. A state's shares are of its weight inside VASP's PAW spheres, and another division would give other shares.", "zero_of_the_shifts": "The blank only adds HfO₂ to HfO₂, which should shift nothing, yet its vacuum step lies 0.26 ± 0.05 V from that of the stack with no layer, for an unknown cause. So the zero of these shifts is unsure by about that much, and those from the blank were mostly more negative than the measured ones.", "threshold_shift_of_all_cells_V": {"mean": -0.618, "standard_error": 0.074, "cells": 128, "mean_from_the_stack_with_no_layer": -0.353}, "r2SCAN": {"vacuum_step_hafnia_less_silica_eV": -0.662, "slab_gap_eV": 4.073, "highest_filled_state_shares": {"O": 0.98, "Si": 0.01, "Hf": 0.0, "Gd": 0.01, "Sr": 0.0}, "lowest_empty_state_shares": {"O": 0.15, "Si": 0.0, "Hf": 0.84, "Gd": 0.01, "Sr": 0.0}, "threshold_shift_V": -1.244, "largest_force_left_eV_per_angstrom": 0.209, "dopants": {"Gd": {"effective_coordination_number": 4.77, "oxygen_bond_angstrom": 2.267, "share_of_its_oxygens_on_Si": 0.54, "share_of_its_oxygens_on_Hf": 0.46}, "Sr": {"effective_coordination_number": 5.78, "oxygen_bond_angstrom": 2.528, "share_of_its_oxygens_on_Si": 0.77, "share_of_its_oxygens_on_Hf": 0.38}}, "Si_O_Si_bridges": 41, "oxygens_on_one_Si": 14, "O_O_bonds": 0}, "structure_from_the_learned_potentials": {"cell_angstrom": [10.5, 10.5, 29.0], "elements": "O O O O O Si O Si O O O O Si O Si O Si O Si O O O O Si O Si Si Si O Si O O O Si O Si Si O Si Si O O Si O O Si O Si O O O O O O O Si Si O O O O Si O O O O O O Si O O Si O Hf O O O O Hf Hf O O Hf O O Hf O O Hf O Hf O O O O O Hf O Hf O O O O O O O Hf O O O Hf Hf Hf O O Hf O Hf Hf O O O Hf Hf Hf O O O O O O Hf Hf Hf O O Hf O O O O O O Hf Gd Gd O O Gd O O O O Sr O Gd O O Gd O Sr O Gd", "tags": "0001011101010110011000000001011011100000001011011100110001011111101111011222212112112211212122221211222212212112211212122211112221121112111112121111111111111111111", "positions_angstrom": [[1.98, 3.914, 7.779], [7.871, 2.614, 7.897], [5.545, 5.747, 6.401], [4.739, 8.026, 10.001], [4.013, 0.08, 5.821], [10.169, 2.011, 10.028], [5.922, 5.105, 10.415], [2.151, 5.69, 10.857], [9.98, 6.447, 5.02], [1.067, 8.787, 12.969], [4.756, 4.007, 8.169], [6.274, 0.858, 9.45], [0.583, 4.335, 8.509], [7.184, 8.938, 9.984], [3.446, 8.433, 10.897], [0.914, 9.46, 8.759], [7.845, 2.907, 6.282], [5.898, 1.814, 14.925], [1.953, 0.134, 9.336], [8.814, 4.104, 5.761], [8.344, 1.584, 5.447], [6.611, 7.559, 8.078], [1.002, 4.284, 5.366], [5.262, 9.753, 6.437], [1.362, 9.98, 6.245], [8.335, 0.04, 5.969], [10.143, 5.045, 5.86], [10.018, 8.453, 13.183], [5.351, 8.254, 5.814], [7.284, 5.746, 11.007], [9.831, 2.839, 11.403], [2.798, 0.661, 8.073], [3.408, 5.045, 10.145], [7.398, 8.697, 11.592], [4.57, 2.745, 10.606], [9.176, 7.733, 5.658], [5.084, 4.227, 6.599], [10.095, 8.07, 6.955], [2.203, 3.553, 6.191], [0.196, 9.522, 7.31], [6.27, 3.27, 6.031], [4.989, 9.603, 8.024], [4.228, 1.75, 14.701], [9.394, 0.018, 7.224], [8.95, 1.008, 9.706], [4.72, 4.141, 9.841], [2.123, 1.965, 5.886], [7.387, 2.537, 14.761], [9.067, 8.72, 11.832], [7.929, 4.749, 12.241], [6.756, 10.362, 6.308], [8.835, 9.25, 5.04], [5.027, 5.475, 16.846], [3.911, 8.864, 12.332], [10.26, 2.956, 8.682], [2.582, 0.539, 6.474], [6.294, 7.138, 6.531], [3.019, 9.961, 10.322], [7.734, 7.048, 5.85], [8.401, 5.978, 9.935], [7.423, 2.867, 10.539], [8.28, 3.182, 11.87], [1.825, 5.463, 12.377], [2.248, 7.358, 10.58], [1.085, 1.222, 10.136], [10.331, 5.324, 7.462], [3.492, 0.842, 15.855], [0.874, 5.241, 9.84], [7.533, 1.785, 9.297], [3.683, 3.257, 14.751], [3.7, 4.014, 5.783], [5.881, 8.632, 9.037], [7.518, 4.063, 15.16], [1.795, 7.384, 22.453], [5.292, 0.701, 23.98], [0.044, 1.014, 22.154], [5.291, 3.508, 23.918], [10.13, 0.279, 19.29], [8.795, 2.134, 22.448], [10.161, 8.938, 16.305], [9.324, 9.204, 14.459], [1.792, 0.701, 23.976], [3.646, 3.319, 19.865], [9.918, 6.852, 13.551], [5.296, 8.761, 23.927], [5.296, 7.385, 22.457], [4.754, 9.162, 15.836], [8.39, 4.724, 19.264], [3.545, 10.05, 23.552], [8.915, 7.908, 20.078], [0.046, 10.052, 23.55], [2.144, 10.026, 19.017], [3.544, 1.016, 22.16], [8.795, 5.949, 23.978], [5.29, 5.948, 23.98], [7.048, 8.793, 21.975], [1.289, 1.219, 18.389], [0.044, 6.268, 22.158], [8.846, 1.108, 17.514], [5.236, 2.164, 20.347], [1.793, 5.948, 23.974], [3.544, 6.268, 22.158], [1.791, 3.508, 23.913], [7.044, 6.269, 22.165], [1.639, 2.576, 20.215], [3.538, 3.538, 21.963], [0.042, 4.797, 23.543], [0.27, 5.481, 18.923], [0.044, 8.788, 21.972], [1.432, 8.37, 15.627], [8.997, 6.523, 18.406], [3.54, 4.798, 23.544], [5.293, 2.134, 22.451], [8.806, 2.412, 20.408], [5.452, 4.489, 19.572], [7.046, 10.051, 23.556], [5.862, 9.938, 18.856], [1.793, 2.133, 22.444], [0.429, 9.04, 19.898], [1.798, 8.759, 23.922], [8.793, 3.51, 23.917], [0.039, 3.539, 21.96], [10.243, 3.72, 19.799], [7.016, 3.163, 19.756], [1.878, 6.65, 18.264], [8.423, 9.697, 17.224], [7.042, 3.542, 21.965], [7.044, 1.019, 22.167], [8.796, 8.76, 23.93], [3.129, 5.125, 18.939], [3.147, 2.313, 18.156], [7.042, 4.799, 23.549], [6.881, 8.64, 19.786], [5.073, 6.242, 18.758], [1.726, 7.486, 20.237], [8.799, 0.702, 23.978], [4.848, 7.196, 15.719], [9.178, 6.82, 16.448], [6.951, 7.098, 18.395], [5.363, 7.491, 20.35], [3.737, 7.604, 17.849], [3.553, 8.792, 21.97], [8.335, 1.533, 15.616], [8.796, 7.387, 22.458], [4.075, 10.014, 17.716], [5.014, 0.78, 11.305], [1.904, 5.608, 16.462], [0.363, 0.344, 16.787], [1.526, 6.419, 14.328], [6.578, 7.353, 14.88], [7.0, 7.122, 11.92], [3.521, 7.144, 14.355], [7.251, 2.052, 18.194], [6.967, 9.866, 14.87], [6.643, 9.856, 12.38], [2.937, 9.459, 14.192], [10.328, 2.666, 18.105], [7.812, 2.321, 13.16], [3.369, 4.045, 16.646], [0.207, 7.99, 18.156], [10.065, 7.444, 9.789], [4.007, 0.914, 13.326], [8.117, 6.0, 14.532]]}, "structure_after_r2SCAN": {"cell_angstrom": [10.5, 10.5, 29.0], "elements": "O O O O O Si O Si O O O O Si O Si O Si O Si O O O O Si O Si Si Si O Si O O O Si O Si Si O Si Si O O Si O O Si O Si O O O O O O O Si Si O O O O Si O O O O O O Si O O Si O Hf O O O O Hf Hf O O Hf O O Hf O O Hf O Hf O O O O O Hf O Hf O O O O O O O Hf O O O Hf Hf Hf O O Hf O Hf Hf O O O Hf Hf Hf O O O O O O Hf Hf Hf O O Hf O O O O O O Hf Gd Gd O O Gd O O O O Sr O Gd O O Gd O Sr O Gd", "tags": "0001011101010110011000000001011011100000001011011100110001011111101111011222212112112211212122221211222212212112211212122211112221121112111112121111111111111111111", "positions_angstrom": [[1.98, 3.914, 7.779], [7.871, 2.614, 7.897], [5.545, 5.747, 6.401], [4.535, 7.834, 9.829], [4.013, 0.08, 5.821], [10.177, 2.011, 10.024], [5.889, 5.148, 10.409], [2.101, 5.618, 10.882], [9.98, 6.447, 5.02], [0.888, 9.039, 12.759], [4.756, 4.007, 8.169], [6.259, 0.935, 9.388], [0.583, 4.335, 8.509], [6.852, 9.003, 10.076], [3.391, 8.357, 10.857], [0.914, 9.46, 8.759], [7.845, 2.907, 6.282], [5.79, 1.917, 14.61], [1.95, 0.127, 9.332], [8.814, 4.104, 5.761], [8.344, 1.584, 5.447], [6.611, 7.559, 8.078], [1.002, 4.284, 5.366], [5.262, 9.753, 6.437], [1.362, 9.98, 6.245], [8.335, 0.04, 5.969], [10.143, 5.045, 5.86], [9.882, 8.592, 13.052], [5.351, 8.254, 5.814], [7.253, 5.805, 10.963], [9.866, 2.875, 11.378], [2.798, 0.661, 8.073], [3.376, 5.033, 10.152], [7.272, 8.744, 11.625], [4.586, 2.762, 10.605], [9.176, 7.733, 5.658], [5.084, 4.227, 6.599], [10.095, 8.07, 6.955], [2.203, 3.553, 6.191], [0.196, 9.522, 7.31], [6.27, 3.27, 6.031], [4.989, 9.603, 8.024], [4.121, 1.902, 14.452], [9.394, 0.018, 7.224], [8.947, 1.013, 9.718], [4.708, 4.154, 9.836], [2.123, 1.965, 5.886], [7.285, 2.63, 14.605], [8.931, 8.831, 11.699], [7.959, 4.814, 12.144], [6.756, 10.362, 6.308], [8.835, 9.25, 5.04], [4.731, 5.525, 16.686], [3.958, 8.82, 12.249], [10.26, 2.956, 8.682], [2.582, 0.539, 6.474], [6.294, 7.138, 6.531], [2.997, 9.899, 10.291], [7.734, 7.048, 5.85], [8.325, 6.143, 9.876], [7.471, 2.953, 10.459], [8.312, 3.247, 11.796], [1.719, 5.35, 12.374], [2.155, 7.3, 10.66], [1.094, 1.218, 10.135], [10.331, 5.324, 7.462], [3.451, 1.166, 15.756], [0.837, 5.215, 9.847], [7.545, 1.811, 9.281], [3.604, 3.429, 14.434], [3.7, 4.014, 5.783], [5.739, 8.533, 9.013], [7.374, 4.159, 15.015], [1.466, 7.492, 22.244], [4.963, 0.809, 23.772], [-0.285, 1.123, 21.945], [4.962, 3.616, 23.71], [9.809, 0.348, 19.13], [8.466, 2.242, 22.239], [9.965, 9.052, 16.172], [9.12, 9.266, 14.333], [1.463, 0.81, 23.767], [3.338, 3.408, 19.7], [9.81, 6.976, 13.351], [4.967, 8.87, 23.718], [4.966, 7.493, 22.248], [4.407, 9.245, 15.7], [8.08, 4.788, 19.053], [3.216, 10.158, 23.343], [8.603, 7.964, 19.878], [-0.283, 10.16, 23.341], [1.814, 10.096, 18.901], [3.215, 1.124, 21.952], [8.466, 6.057, 23.769], [4.96, 6.056, 23.771], [6.719, 8.901, 21.766], [0.988, 1.3, 18.306], [-0.285, 6.376, 21.949], [8.583, 1.192, 17.431], [4.93, 2.257, 20.165], [1.464, 6.056, 23.765], [3.215, 6.376, 21.949], [1.462, 3.617, 23.704], [6.714, 6.377, 21.956], [1.311, 2.67, 20.044], [3.208, 3.646, 21.754], [-0.288, 4.906, 23.334], [-0.049, 5.552, 18.744], [-0.285, 8.897, 21.763], [1.188, 8.416, 15.456], [8.694, 6.587, 18.203], [3.211, 4.906, 23.335], [4.964, 2.242, 22.242], [8.481, 2.498, 20.207], [5.138, 4.534, 19.336], [6.716, 10.159, 23.347], [5.627, 10.016, 18.662], [1.464, 2.241, 22.236], [0.114, 9.094, 19.706], [1.468, 8.868, 23.713], [8.464, 3.618, 23.708], [-0.29, 3.647, 21.751], [9.909, 3.814, 19.612], [6.701, 3.242, 19.553], [1.587, 6.673, 18.114], [8.206, 9.773, 17.071], [6.713, 3.65, 21.756], [6.715, 1.127, 21.958], [8.467, 8.869, 23.721], [2.829, 5.206, 18.836], [2.864, 2.297, 18.061], [6.713, 4.907, 23.34], [6.587, 8.684, 19.592], [4.76, 6.304, 18.582], [1.395, 7.554, 20.056], [8.47, 0.81, 23.769], [4.558, 7.274, 15.61], [8.936, 6.87, 16.266], [6.644, 7.156, 18.207], [5.053, 7.566, 20.154], [3.428, 7.637, 17.676], [3.224, 8.9, 21.762], [8.159, 1.622, 15.528], [8.466, 7.496, 22.249], [3.8, 10.192, 17.589], [5.002, 0.736, 11.23], [1.653, 5.533, 16.369], [0.16, 0.422, 16.653], [1.294, 6.353, 14.292], [6.307, 7.45, 14.834], [6.952, 7.14, 11.965], [3.27, 7.191, 14.217], [6.942, 2.119, 18.002], [6.735, 9.936, 14.917], [6.582, 9.907, 12.465], [2.745, 9.522, 13.998], [10.032, 2.728, 17.947], [7.835, 2.388, 13.065], [3.183, 3.949, 16.434], [-0.073, 8.043, 17.972], [10.123, 7.47, 9.858], [3.814, 0.958, 13.169], [7.892, 6.139, 14.328]]}, "run_times": ["melt and quench of 2 cells with the learned potential PET-MAD, 64 runs (163 atoms): 2,127 to 6,183 s each on 4 vCPUs (AMD EPYC, Intel Xeon).", "r²SCAN relaxation in VASP, 128 runs (163 atoms): 764 to 6,133 s each on 16 vCPUs (AMD EPYC, Intel Xeon).", "HSE06 single point in VASP, 4 runs (163 atoms): 1,410 to 1,821 s each on 16 vCPUs (AMD EPYC, Intel Xeon)."]}